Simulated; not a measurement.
{"guest": "H", "face": "TiN(100)", "about": "H on the face and between the atoms under it. That bears on whether it gathers at the face of a growing film of TiN, or is buried in it.", "coverage": "7 H atoms in the cell, or 9.8 on each nm². One goes under the face while the others stay on their sites.", "method": "Plane-wave PAW DFT in VASP 6.6.1, with its usual datasets at 450 eV. rev-vdW-DF2 made the structures, from the proposals of the learned potential PET-MAD. RPBE, BEEF-vdW and r²SCAN+rVV10 are single points on those, with all lengths scaled to each one's own lattice. The face is an ideal one, in a small cell with no other defect, and energies are electronic unless they say otherwise. The slab is Ti48N48, 10.6 Å thick with its lowest 32 atoms held, in a cell of 0.72 nm² by 24.1 Å. Its k-mesh is 3×3 for structures and 4×4 shifted for energies, which are extrapolated from a Gaussian smearing of 0.2 eV, and have a dipole correction. The slab's runs have no spin, and each state was tested for a magnet from one start in rev-vdW-DF2. Against rev-vdW-DF2's, lengths are +1.1% in RPBE, +0.6% in BEEF-vdW, +0.0% in r²SCAN+rVV10. A depth is measured from the surface that a ball of radius 4 Å traces as it rolls over the film's nuclei. An atom is on the face where that is negative, shallow down to 2.15 Å, and deep from there to 4.3 Å.", "search": "PET-MAD relaxed 64 layers on the lone atom's sites, and DFT 4 of them. The layer is the lowest whose atoms all stay apart and on the face. It was then lowered by 2 moves of a single atom each to a better site on the face. The atom that goes under is PET-MAD's most weakly bound, among those whose removal moves no other by over 0.9 Å, if there are any. PET-MAD relaxed 480 starts of that atom, on the face and under it, and found 97 minima that leave the other atoms on their sites. DFT relaxed the lowest few of each zone, and also started in up to three shallow holes where PET-MAD has no minimum. A zone's state is the lowest that ended there. Any structure in which whole planes of the film had slid was set aside, even if lower, since these values are for the unfaulted film. PET-MAD then tried 96 bands between near minima, and 48 pushes of the atom. A top is the highest saddle that DFT converged on the lowest route that was found between two states, and was followed down on both sides. A route may begin at any site on the face whose depth is less than −0.8 Å, since moves along the face are taken to be easier. A lower state or route may exist, and a hop this near the face needn't have the bulk's barrier. Last, as a test, each buried state with a film atom over 0.6 Å off its clean site was shaken at random, by about 0.08 Å an atom, and relaxed again. One such shake can miss an unstable state.", "known_errors": ["Our check against measurements, mostly quoted ones, had only lone atoms in pure metals, with no halogen and only two on a lattice site. It added the interstitials' zero-point energies. For the deepest H's energy against the enthalpy of solution in the bulk, in 14 cases (H), rev-vdW-DF2 was off by a mean 0.11 eV (24% of their mean size), and by 21% in the changes between them, which met our mark. The first figure is 42% in RPBE, 52% in BEEF-vdW and 23% in r²SCAN+rVV10. For the face's state against the deepest, beside the enthalpy of segregation, in 15 cases (C, S, Si and H), rev-vdW-DF2 was off by a mean 0.29 eV (23% of their mean size), and by 56% in the changes between them, which missed our mark. The first figure is 25% in RPBE, 25% in BEEF-vdW and 30% in r²SCAN+rVV10. Those on a lattice site were off by 0.70 eV (50%) and 0.75 eV (79%), against measurements that we had marked beforehand as weak.", "For the barriers against measured ones, most of which are of diffusion in the bulk and were set beside the inner hop's, in 15 cases (C, H, N and O), rev-vdW-DF2 was off by a mean 0.24 eV (18% of their mean size), and by 34% in the changes between them, which missed our mark. The first figure is 17% in RPBE, 19% in BEEF-vdW and 19% in r²SCAN+rVV10.", "In random samples, the differences between a case's states and tops moved by a mean 0.01 eV (1% of their mean size) and at most 0.10 eV, in 174 cases, with two more k-points each way in rev-vdW-DF2. Lone atoms' formation energies then moved by a mean 0.01 eV (1% of their mean size) and at most 0.14 eV, in 171 cases. The Bader charges' grid wasn't tested.", "Our DFT code, a second code with its own datasets, differed on the energies between states and tops by a mean 0.02 eV (1% of their mean size) and at most 0.14 eV, in 122 cases, and in r²SCAN+rVV10 by a mean 0.02 eV (1% of their mean size) and at most 0.15 eV, in 122 cases. It didn't repeat the formation energies.", "On lattice sites, a larger slab moved those differences in rev-vdW-DF2 by a mean 0.11 eV (13% of their mean size) and at most 0.53 eV, in 18 cases, and the formation energies by a mean 0.09 eV (5% of their mean size) and at most 0.59 eV, in 20 cases.", "Between the atoms, a larger slab moved those differences in rev-vdW-DF2 by a mean 0.08 eV (4% of their mean size) and at most 0.37 eV, in 9 cases, and the formation energies by a mean 0.05 eV (4% of their mean size) and at most 0.20 eV, in 9 cases.", "With three times the starts, on the same potential, 1 of 119 states and 1 of 15 tops were new or over 0.05 eV lower."], "states": {"on the face": {"mean_formation_energy_eV": {"from": "½ H2, in the gas", "rev-vdW-DF2": 0.37, "RPBE": 0.47, "BEEF-vdW": 0.46, "r²SCAN+rVV10": 0.29, "range": "0.18 eV, 45% of their mean size", "signs": "agree"}, "in_rev-vdW-DF2": {"depth_Å": -1.77, "height_over_the_clean_face's_outermost_atoms_Å": 1.75, "nearest_neighbours_Å": {"Ti": [1.77]}, "nearest_other_guest_Å": 2.3, "bader_charge_e": -0.44, "largest_move_of_a_film_atom_Å": 0.24, "strain_energy_of_the_film_without_its_guests_on_the_structures_mesh_eV": 1.14, "wavenumbers_cm-1": "513 515 1478", "it_and_its_neighbours_Å": "H 0.00 0.00 1.75; Ti -0.07 0.00 -0.01; H -2.21 2.22 1.72; H -0.17 4.23 1.71; H -2.21 -2.22 1.72; H -0.42 -2.16 1.08; H -2.02 4.23 1.02; H -0.42 2.16 1.08"}}, "shallow": {"energy_over_that_on_the_face_eV": {"rev-vdW-DF2": 0.86, "RPBE": 0.72, "BEEF-vdW": 0.8, "r²SCAN+rVV10": 0.99, "range": "0.27 eV, 32% of their mean size", "signs": "agree"}, "in_rev-vdW-DF2": {"depth_Å": 1.01, "height_over_the_clean_face's_outermost_atoms_Å": -0.71, "nearest_neighbours_Å": {"Ti": [1.7, 1.77, 1.83], "N": [1.8]}, "nearest_other_guest_Å": 2.79, "bader_charge_e": -0.47, "largest_move_of_a_film_atom_Å": 0.97, "strain_energy_of_the_film_without_its_guests_on_the_structures_mesh_eV": 2.94, "wavenumbers_cm-1": "749 1266 1924", "it_and_its_neighbours_Å": "H 0.00 0.00 -0.71; Ti -0.49 -0.31 -2.31; Ti -0.31 1.57 0.05; N -0.47 -0.48 0.95; Ti 1.70 -0.37 -0.15; H -2.96 -0.23 1.83; H -0.47 2.04 1.76; H -2.52 3.82 1.74; H -0.62 3.63 1.03; H -2.40 1.96 1.06; H -0.54 -0.50 1.98"}}, "deep": {"energy_over_that_on_the_face_eV": {"rev-vdW-DF2": 1.91, "RPBE": 1.85, "BEEF-vdW": 1.95, "r²SCAN+rVV10": 2.12, "range": "0.27 eV, 14% of their mean size", "signs": "agree"}, "in_rev-vdW-DF2": {"depth_Å": 2.94, "height_over_the_clean_face's_outermost_atoms_Å": -3.17, "nearest_neighbours_Å": {"Ti": [1.77, 1.81, 1.82, 1.83], "N": [1.93, 1.94, 1.94, 1.99]}, "nearest_other_guest_Å": 4.62, "bader_charge_e": -0.31, "largest_move_of_a_film_atom_Å": 0.24, "strain_energy_of_the_film_without_its_guests_on_the_structures_mesh_eV": 1.29, "wavenumbers_cm-1": "1233 1279 1383", "it_and_its_neighbours_Å": "H 0.00 0.00 -3.17; Ti 1.05 1.06 -2.22; Ti -1.02 1.07 -4.22; Ti -1.07 -1.07 -2.17; Ti 1.09 -1.03 -4.23; N -1.09 -1.10 -4.33; N 1.16 -1.10 -2.07; N -1.09 1.15 -2.05; N 1.14 1.13 -4.35; H -3.06 3.24 1.75; H -1.06 -3.16 1.73; H -3.02 -1.09 1.74; H -1.36 -1.19 1.08; H -2.90 -3.15 1.04; H -1.34 3.37 1.10"}}}, "barriers": {"rates": "By transition-state theory for one atom, at kT/h over the highest in free energy of the top and the two states, with no tunnelling or count of equivalent paths. Only that atom vibrates, harmonically and as in rev-vdW-DF2, with modes under 50 cm⁻¹ raised to that. At a top it has the two modes across its own motion.", "°C": [200, 300, 400], "from the face to the shallow state": {"route": "PET-MAD's route has 7 saddles, of which DFT tried the highest 4.", "inward": {"no_single_barrier_or_rate": "On PET-MAD the route passes a minimum 1.1 eV under this state, at a depth of -1.8 Å, from which it has to climb 2.5 eV. If it is that deep, it would hold the atom, and the top's height wouldn't give the time that this way takes.", "top_over_this_state_eV": {"rev-vdW-DF2": 1.62, "RPBE": 1.56, "BEEF-vdW": 1.72, "r²SCAN+rVV10": 1.83, "range": "0.27 eV, 16% of their mean size"}}, "outward": {"no_single_barrier_or_rate": "In rev-vdW-DF2 on the structures' mesh, the route passes a minimum 0.68 eV under this state, at a depth of 0.9 Å, from which it has to climb 0.89 eV. That minimum would hold the atom, and the top's height wouldn't give the time that this way takes.", "top_over_this_state_eV": {"rev-vdW-DF2": 0.76, "RPBE": 0.84, "BEEF-vdW": 0.91, "r²SCAN+rVV10": 0.84, "range": "0.15 eV, 18% of their mean size"}}, "top_in_rev-vdW-DF2": {"depth_Å": 0.86, "height_over_the_clean_face's_outermost_atoms_Å": -0.94, "nearest_neighbours_Å": {"Ti": [1.76, 1.78, 1.83, 2.0], "N": [2.02, 2.03, 2.04, 2.06]}, "nearest_other_guest_Å": 2.45, "bader_charge_e": -0.39, "largest_move_of_a_film_atom_Å": 0.42, "strain_energy_of_the_film_without_its_guests_on_the_structures_mesh_eV": 1.65, "wavenumbers_cm-1": "1316 1482", "it_and_its_neighbours_Å": "H 0.00 0.00 -0.94; Ti 0.91 -0.92 -2.12; Ti 1.11 1.05 -0.01; Ti -1.22 -1.04 -0.06; Ti -1.09 1.15 -2.16; N 1.02 1.20 -2.20; N -1.20 -1.02 -2.22; N 1.12 -1.09 0.37; N -1.23 1.19 0.22; H -0.80 -1.04 1.76; H 1.02 1.28 1.76; H -1.04 3.34 1.78; H 0.75 3.05 1.07; H -1.00 1.31 1.23; H 0.32 -1.03 1.27"}, "minima_on_its_two_sides_in_rev-vdW-DF2": {"outer": {"is": "with two guests bonded", "depth_Å": 0.95, "eV_against_the_top_on_the_structures_mesh": -1.43}, "inner": {"is": "with a further guest on another site", "depth_Å": 0.92, "eV_against_the_top_on_the_structures_mesh": -0.81}}}, "from the shallow state to the deep state": {"route": "PET-MAD's route has 11 saddles, of which DFT tried the highest 4. DFT tried the tops of 3 routes.", "inward": {"no_single_barrier_or_rate": "On PET-MAD the route passes a minimum 0.8 eV under this state, at a depth of 1.0 Å, from which it has to climb 2.1 eV. If it is that deep, it would hold the atom, and the top's height wouldn't give the time that this way takes.", "top_over_this_state_eV": {"rev-vdW-DF2": 1.45, "RPBE": 1.52, "BEEF-vdW": 1.58, "r²SCAN+rVV10": 1.62, "range": "0.17 eV, 11% of their mean size"}}, "outward": {"no_single_barrier_or_rate": "In rev-vdW-DF2 on the structures' mesh, the route passes a minimum 1.70 eV under this state, at a depth of 0.9 Å, from which it has to climb 0.92 eV. That minimum would hold the atom, and the top's height wouldn't give the time that this way takes.", "top_over_this_state_eV": {"rev-vdW-DF2": 0.4, "RPBE": 0.4, "BEEF-vdW": 0.43, "r²SCAN+rVV10": 0.48, "range": "0.08 eV, 19% of their mean size"}}, "top_in_rev-vdW-DF2": {"depth_Å": 3.28, "height_over_the_clean_face's_outermost_atoms_Å": -3.5, "nearest_neighbours_Å": {"N": [1.37], "Ti": [1.78, 1.8, 1.81]}, "nearest_other_guest_Å": 4.7, "bader_charge_e": -0.1, "largest_move_of_a_film_atom_Å": 0.24, "strain_energy_of_the_film_without_its_guests_on_the_structures_mesh_eV": 1.18, "wavenumbers_cm-1": "1356 1419", "it_and_its_neighbours_Å": "H 0.00 0.00 -3.50; N 0.78 0.79 -4.31; Ti 0.71 0.79 -2.08; Ti 0.75 -1.45 -4.24; Ti -1.46 0.76 -4.26; H -1.26 0.80 1.76; H 0.72 2.89 1.74; H -1.28 -3.53 1.74; H 0.43 -3.64 1.09; H -1.15 2.90 1.05; H 0.38 0.91 1.09"}, "minima_on_its_two_sides_in_rev-vdW-DF2": {"outer": {"is": "deep", "depth_Å": 2.93, "eV_against_the_top_on_the_structures_mesh": -0.38}, "inner": {"is": "deep", "depth_Å": 3.46, "eV_against_the_top_on_the_structures_mesh": -0.25}}}}, "doubts": ["Some of these results are doubtful; see the notes after them."], "notes_on_the_results": {"doubts": ["The state on the face isn't the lowest that was found. A structure with two guests bonded lies 2.58 eV lower, in rev-vdW-DF2 on the structures' mesh, and such structures weren't sought for themselves.", "The shallow state isn't the lowest that was found. A structure with two guests bonded lies 0.68 eV lower, in rev-vdW-DF2 on the structures' mesh, and such structures weren't sought for themselves.", "The top before the shallow state is mainly a motion of other atoms than the one that goes in, so its prefactors are rough."]}, "run_times": ["rev-vdW-DF2 single points on a crystal at several volumes in VASP (2 atoms): 486 s on 16 vCPUs (AMD EPYC).", "RPBE single points on a crystal at several volumes in VASP (2 atoms): 38 s on 16 vCPUs (AMD EPYC).", "BEEF-vdW single points on a crystal at several volumes in VASP (2 atoms): 399 s on 16 vCPUs (AMD EPYC).", "r²SCAN+rVV10 single points on a crystal at several volumes in VASP (2 atoms): 128 s on 16 vCPUs (AMD EPYC).", "a search with the learned potential PET-MAD, 13 runs (96 to 103 atoms): 20 to 9,578 s each on 16 vCPUs (AMD EPYC, Intel Xeon).", "rev-vdW-DF2 relaxation of a slab in VASP, with the learned potential PET-MAD choosing the steps, 31 runs (96 to 103 atoms): 1,216 to 5,232 s each on 16 vCPUs (AMD EPYC, Intel Xeon).", "rev-vdW-DF2 single point on a slab in VASP, with Bader's charges by critic2, 9 runs (96 to 103 atoms): 1,264 to 1,806 s each on 16 vCPUs (AMD EPYC, Intel Xeon).", "RPBE, BEEF-vdW and r²SCAN+rVV10 single points on a slab in VASP, 6 runs (96 to 103 atoms): 3,517 to 6,858 s each on 16 vCPUs (AMD EPYC, Intel Xeon).", "rev-vdW-DF2 test for spin in VASP (96 atoms): 16,120 s on 16 vCPUs (AMD EPYC).", "rev-vdW-DF2 test for spin, force constants of a guest, and single point without it in VASP, 5 runs (103 atoms): 6,114 to 21,252 s each on 16 vCPUs (AMD EPYC, Intel Xeon).", "rev-vdW-DF2 search for a saddle in VASP, with the learned potential PET-MAD choosing the steps, 11 runs (103 atoms): 1,207 to 13,726 s each on 16 vCPUs (AMD EPYC, Intel Xeon).", "rev-vdW-DF2 relaxations from a saddle's two sides in VASP, with the learned potential PET-MAD choosing the steps, 2 runs (103 atoms): 4,803 to 13,117 s each on 16 vCPUs (AMD EPYC, Intel Xeon).", "rev-vdW-DF2 relaxation of a molecule, and its single points in four functionals, in VASP (2 atoms): 132 s on 16 vCPUs (AMD EPYC)."]}